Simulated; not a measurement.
{"formula": "Cr2Se2ICl", "space_group": "Pmm2", "property": "magnetic ground state among collinear orders", "method": {"name": "r²SCAN+rVV10", "program": "dft", "known_error": "On insulators without a U in our tests, it told rightly whether a magnet has a net moment or is an antiferromagnet in 124 of 135, missed measured ordered moments by 0.4 μB on average, and gave an order to 9 of 22 that really have none. Its competing phases and elements may have used any of our builds. Put on one zero, their energies agreed within 0.13 meV per atom in nine of ten, but about one magnetic run in fifty ended in another state."}, "notes": ["The moments are spins alone, and a site's is that within a sphere whose radius is about 0.4 of its atom's shortest bond.", "A label such as Cr1 counts that element's sites, in the structure's order.", "The values with spin–orbit coupling rest on a further run, with no atom moved and the spins started along c. All the others leave it out.", "Without a U, the gap in r²SCAN+rVV10 of a compound with moments on an open d shell can be several times too narrow.", "With spin–orbit coupling a gap in r²SCAN+rVV10 is usually too narrow, so it needn't be nearer the real one than the gap without."], "caution": "Some of these results are doubtful; see the notes after them.", "structure": {"cell": {"a": 3.648, "b": 5.02, "c": 7.973}, "sites": [["Cr", "1a", 0, 0, 0], ["Cr", "1d", 0.5, 0.5, 0.2675], ["Se", "1b", 0, 0.5, 0.0507], ["Se", "1c", 0.5, 0, 0.2179], ["I", "1b", 0, 0.5, 0.5151], ["Cl", "1c", 0.5, 0, 0.8035]], "relaxed_in": "r²SCAN+rVV10", "starting_structure": "a calculated one, made by putting other elements into a structure from the Materials Project or the Crystallography Open Database and relaxing it with the learned potential PET-OMat"}, "values": {"magnetic_order": "ferromagnetic", "kind_of_order_is_decided_in_this_method": false, "net_moment_μB_per_formula_unit": 6.0, "magnetisation_T": 0.48, "site_moments_μB": {"Cr1": 2.87, "Cr2": 2.89, "Se1": -0.14, "Se2": -0.17}, "with_spin_orbit": {"sizes_of_spin_moments_μB": {"Cr": 2.88, "Se": 0.15}, "net_spin_moment_μB_per_formula_unit": 6.01}, "without_it_on_the_same_k_points": {"sizes_of_spin_moments_μB": {"Cr": 2.88, "Se": 0.15}, "net_spin_moment_μB_per_formula_unit": 6.0}, "list_of_orders": [{"order": "parallel spins", "energy_meV_per_magnetic_atom": 0}, {"order": "spins opposed in none of the Cr1–Cr1 pairs at 3.65 Å, none of the Cr2–Cr2 pairs at 3.65 Å, none of the Cr1–Cr2 pairs at 3.77 Å, none of the Cr1–Cr1 pairs at 5.02 Å, none of the Cr2–Cr2 pairs at 5.02 Å and all of the Cr1–Cr2 pairs at 6.61 Å", "energy_meV_per_magnetic_atom": 0.3}, {"order": "spins opposed in none of the Cr1–Cr1 pairs at 3.65 Å, none of the Cr2–Cr2 pairs at 3.65 Å, 1/4 of the Cr1–Cr2 pairs at 3.77 Å, half of the Cr1–Cr1 pairs at 5.02 Å, half of the Cr2–Cr2 pairs at 5.02 Å and 3/4 of the Cr1–Cr2 pairs at 6.61 Å", "energy_meV_per_magnetic_atom": 22}, {"order": "spins opposed in none of the Cr1–Cr1 pairs at 3.65 Å, none of the Cr2–Cr2 pairs at 3.65 Å, half of the Cr1–Cr2 pairs at 3.77 Å, all of the Cr1–Cr1 pairs at 5.02 Å, all of the Cr2–Cr2 pairs at 5.02 Å and half of the Cr1–Cr2 pairs at 6.61 Å", "energy_meV_per_magnetic_atom": 39}]}, "ground_state": {"method": "r²SCAN+rVV10", "program": "dft", "energy_above_hull_meV_per_atom": 23}, "notes_on_the_results": {"notes": ["By their coarse meshes of k-points, the list's energies can be several meV off.", "The magnetic order is undecided, since the lowest states are too close to rank with confidence. One of them has opposed spins and no net moment, and the values are for another. The pairs that Se bridges at over 140° are Cr–Se–Cr at 5.02 Å (162°).", "This is the lowest state found from 15 collinear starts. The list's distances and energies, per Cr, are from rougher runs with fewer k-points, on the structure relaxed from parallel spins. With the full k-points, and relaxed only where that promised a gain, the best other state lies 0.3 meV per Cr higher. The list leaves out further states, from +45 up."]}}